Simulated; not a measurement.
{"material": "amorphous Si₁O₀.₄₄N₁.₀₄ on Ga₂AsP", "family": "amorphous insulators on silicon, germanium and other cubic channels", "design": {"channel": "Ga2AsP", "host": "Si", "guest": "Si", "share": 0.4, "nitrogen": 0.7}, "what": "one periodic stack of amorphous Si₁O₀.₄₄N₁.₀₄ and Ga₂AsP(001), with two interfaces", "formula": "Ga48As20N72O30P20Si63", "method": "A stack is periodic, with two abrupt interfaces on Ga₂AsP(001), and has no native oxide, interlayer, hydrogen or fixed charge. Both of the channel's faces end in Ga. The insulator has just enough extra anions to take the electrons of the faces' cut bonds. The channel is an unstrained, ordered cell of eight atoms, and not a random alloy. The insulator was melted and quenched between the faces by the learned potential PET-MAD, with every mass set to 25 u, under restraints that keep the channel whole, its back bonds free of anions, the anions apart and the film unpolarised. Then r²SCAN relaxed it for up to about eight steps at one k-point, with the channel's inner planes held, and lined up the two sides by the potentials at their atoms. The insulator's edges are medians over 5 cells of the glass alone, which PET-MAD quenched and r²SCAN relaxed. They are from PBE0 with 1/ε∞ of exact exchange, in one snapshot of PET-MAD's zero-point and 300 K vibrations. The channel's edges are HSE06's at r²SCAN's lattice, with the valence edge raised as spin–orbit coupling raises r²SCAN's. The code is our DFT code, but for the channel's lattice and spin–orbit shift and the glass's ε∞, which are VASP's.", "check_against_measurements": {"summary": "This method failed its check, against internal photoemission from one group on 12 channels and photoemission from seven groups on silicon. Between channels, a change in the insulator's conduction edge over the channel's valence edge was 0.68 eV off (root mean square), where 0.5 was allowed and predicting no change gives 0.70. A change of insulator was 0.69 eV off for electrons, against 0.64, and 0.87 for holes, against 0.92. Without silica, both were about twice as far off as predicting no change. Against internal photoemission, the conduction edges of insulators other than silica lay 0.5 eV too low on silicon, on average, and 0.5 eV too high on germanium. Barriers for holes were 0.7 eV too high on average, and Al₂O₃'s and HfO₂'s on silicon 0.9 to 2.3 eV too high. Nine of the alloy channels weren't compared, SiGe among them. The channel's gap, which the barrier for electrons subtracts, is unchecked, as are the density, the permittivity and the bonds.", "properties": {}}, "caveats": ["The potential feels no long-range field, and it sets where the ions near the interface end up, and so the interface's dipole. Melting eight pairs again in r²SCAN moved their mean barriers by up to 0.7 eV, and the standard errors leave that out.", "A stack has a gap if r²SCAN gives it over 0.3 eV at its one k-point. The others are averaged in, and the mean is unsound if they are the majority.", "By our own rule, a cell is partly crystallised if its cations' strongest Bragg peak is over half a perfect crystal's. Glassy ones have 0.15 to 0.4 of it, and some lie between.", "The hybrid's gaps of these glasses can miss those of real films by about 2 eV either way. Silica's is 9.9 eV against a measured 8.9 (Afanas'ev and Stesmans, 2000)."], "this_stack": {"electron_barrier_ev": 2.009, "hole_barrier_ev": 1.965, "r2scan_gap_at_one_k_point_ev": 0.791}, "mean_of_all_stacks": {"electron_barrier_ev": 2.354, "hole_barrier_ev": 1.619, "percent_with_a_gap": 60.0}, "partly_crystallised": false, "strongest_bragg_peak_of_the_cations": 0.19, "mean_atom_of_the_channel_faces": {"bonds_to_insulator_anions": 1.75, "bonds_to_insulator_cations": 0.125, "bonds_along_the_face": 0.0, "share_with_under_four_bonds": 0.25}, "largest_force_left_ev_angstrom": 0.09, "quench_ps": 13.8, "structure_from_learned_potential": {"lattice_angstrom": [[11.115, 0.0, 0.0], [0.0, 11.115, 0.0], [0.0, 0.0, 33.27]], "sites_fractional": [["Ga", 0.018, 0.9481, 0.4256], ["Ga", 0.2826, 0.3074, 0.4194], ["Ga", 0.021, 0.5161, 0.4159], ["Ga", 0.203, 0.7581, 0.4154], ["Ga", 0.5178, 0.018, 0.4215], ["Ga", 0.7507, 0.2423, 0.4116], ["Ga", 0.4632, 0.4549, 0.4169], ["Ga", 0.7845, 0.7936, 0.4364], ["P", 0.1284, 0.3785, 0.3749], ["As", 0.374, 0.134, 0.3806], ["P", 0.1089, 0.871, 0.3657], ["As", 0.3754, 0.6338, 0.3819], ["P", 0.6216, 0.3744, 0.376], ["As", 0.895, 0.1155, 0.3786], ["P", 0.6393, 0.8814, 0.3832], ["As", 0.866, 0.6348, 0.3822], ["Ga", 0.0067, 0.2492, 0.3351], ["Ga", 0.2467, 0.0039, 0.3353], ["Ga", 0.9903, 0.737, 0.3322], ["Ga", 0.2511, 0.5088, 0.3359], ["Ga", 0.5025, 0.2477, 0.3344], ["Ga", 0.7535, 0.0028, 0.3371], ["Ga", 0.5102, 0.752, 0.3392], ["Ga", 0.7455, 0.5059, 0.3367], ["P", 0.125, 0.125, 0.2923], ["As", 0.375, 0.375, 0.2923], ["P", 0.125, 0.625, 0.2923], ["As", 0.375, 0.875, 0.2923], ["P", 0.625, 0.125, 0.2923], ["As", 0.875, 0.375, 0.2923], ["P", 0.625, 0.625, 0.2923], ["As", 0.875, 0.875, 0.2923], ["Ga", 0.0044, 0.0, 0.2506], ["Ga", 0.2456, 0.25, 0.2506], ["Ga", 0.0044, 0.5, 0.2506], ["Ga", 0.2456, 0.75, 0.2506], ["Ga", 0.5044, 0.0, 0.2506], ["Ga", 0.7456, 0.25, 0.2506], ["Ga", 0.5044, 0.5, 0.2506], ["Ga", 0.7456, 0.75, 0.2506], ["P", 0.125, 0.375, 0.2088], ["As", 0.375, 0.125, 0.2088], ["P", 0.125, 0.875, 0.2088], ["As", 0.375, 0.625, 0.2088], ["P", 0.625, 0.375, 0.2088], ["As", 0.875, 0.125, 0.2088], ["P", 0.625, 0.875, 0.2088], ["As", 0.875, 0.625, 0.2088], ["Ga", 0.0044, 0.25, 0.167], ["Ga", 0.2456, 0.0, 0.167], ["Ga", 0.0044, 0.75, 0.167], ["Ga", 0.2456, 0.5, 0.167], ["Ga", 0.5044, 0.25, 0.167], ["Ga", 0.7456, 0.0, 0.167], ["Ga", 0.5044, 0.75, 0.167], ["Ga", 0.7456, 0.5, 0.167], ["P", 0.125, 0.125, 0.1253], ["As", 0.375, 0.375, 0.1253], ["P", 0.125, 0.625, 0.1253], ["As", 0.375, 0.875, 0.1253], ["P", 0.625, 0.125, 0.1253], ["As", 0.875, 0.375, 0.1253], ["P", 0.625, 0.625, 0.1253], ["As", 0.875, 0.875, 0.1253], ["Ga", 0.003, 0.0001, 0.0861], ["Ga", 0.2429, 0.2561, 0.0844], ["Ga", 0.0008, 0.5039, 0.0835], ["Ga", 0.2431, 0.7536, 0.0865], ["Ga", 0.5141, 0.9939, 0.0838], ["Ga", 0.7373, 0.2566, 0.0824], ["Ga", 0.5069, 0.5034, 0.0829], ["Ga", 0.7544, 0.743, 0.0825], ["P", 0.1273, 0.3913, 0.0435], ["As", 0.386, 0.1325, 0.0449], ["P", 0.1233, 0.8753, 0.0427], ["As", 0.3783, 0.6411, 0.0472], ["P", 0.6171, 0.3819, 0.0356], ["As", 0.881, 0.1314, 0.0475], ["P", 0.6434, 0.869, 0.041], ["As", 0.8829, 0.6221, 0.0331], ["Ga", 0.008, 0.2575, 0.0074], ["Ga", 0.2158, 0.0421, 0.0151], ["Ga", 0.0602, 0.7167, 0.9996], ["Ga", 0.2578, 0.5189, 0.0025], ["Ga", 0.4467, 0.2956, 0.9961], ["Ga", 0.7796, 0.9958, 0.0036], ["Ga", 0.4853, 0.7785, 0.0017], ["Ga", 0.7572, 0.4836, 0.9899], ["N", 0.7584, 0.0647, 0.5162], ["N", 0.279, 0.282, 0.7864], ["N", 0.5465, 0.0961, 0.6573], ["Si", 0.3702, 0.7727, 0.6145], ["N", 0.4185, 0.9323, 0.4576], ["Si", 0.8509, 0.6791, 0.6499], ["O", 0.7685, 0.5617, 0.6607], ["Si", 0.7628, 0.4254, 0.6412], ["N", 0.4887, 0.925, 0.969], ["Si", 0.6868, 0.521, 0.8209], ["Si", 0.6308, 0.7869, 0.6007], ["N", 0.6587, 0.3347, 0.6605], ["N", 0.4745, 0.5003, 0.9021], ["Si", 0.1477, 0.6467, 0.6656], ["O", 0.0003, 0.018, 0.5329], ["Si", 0.8552, 0.6839, 0.7995], ["N", 0.4308, 0.0927, 0.8153], ["N", 0.4301, 0.3726, 0.5421], ["N", 0.1648, 0.8972, 0.4481], ["O", 0.7228, 0.6997, 0.4758], ["N", 0.0037, 0.4672, 0.4714], ["Si", 0.523, 0.0973, 0.7072], ["N", 0.9142, 0.3799, 0.6514], ["N", 0.665, 0.4324, 0.8603], ["N", 0.9945, 0.9758, 0.8136], ["N", 0.9658, 0.7251, 0.7666], ["N", 0.2824, 0.8521, 0.9251], ["N", 0.4488, 0.0135, 0.8924], ["N", 0.6186, 0.9464, 0.5912], ["Si", 0.169, 0.306, 0.8805], ["Si", 0.3558, 0.79, 0.7843], ["N", 0.2763, 0.7401, 0.6566], ["Si", 0.0253, 0.4773, 0.6348], ["O", 0.5007, 0.3094, 0.7802], ["N", 0.9015, 0.3563, 0.5348], ["Si", 0.1292, 0.2836, 0.7941], ["Si", 0.1433, 0.1531, 0.9343], ["N", 0.4717, 0.441, 0.4726], ["O", 0.2594, 0.4135, 0.8751], ["O", 0.5131, 0.7472, 0.6272], ["Si", 0.5563, 0.3706, 0.8907], ["N", 0.6608, 0.1289, 0.7232], ["N", 0.8251, 0.1389, 0.6699], ["Si", 0.3401, 0.4209, 0.4999], ["N", 0.1508, 0.7157, 0.7142], ["N", 0.6648, 0.3319, 0.9263], ["Si", 0.012, 0.3114, 0.5667], ["N", 0.7799, 0.7615, 0.6151], ["N", 0.0826, 0.8072, 0.8718], ["Si", 0.2483, 0.6841, 0.5335], ["N", 0.4509, 0.179, 0.9526], ["N", 0.2765, 0.645, 0.8835], ["N", 0.1275, 0.6295, 0.4379], ["Si", 0.4365, 0.8867, 0.922], ["Si", 0.1582, 0.687, 0.8515], ["N", 0.8058, 0.2781, 0.4638], ["Si", 0.9317, 0.3099, 0.9234], ["Si", 0.4651, 0.4516, 0.7821], ["O", 0.107, 0.6957, 0.5184], ["Si", 0.2582, 0.3695, 0.7427], ["Si", 0.5379, 0.7652, 0.8511], ["Si", 0.3558, 0.518, 0.8701], ["N", 0.874, 0.9557, 0.738], ["O", 0.5642, 0.914, 0.5166], ["N", 0.3284, 0.314, 0.6189], ["Si", 0.9792, 0.0332, 0.7693], ["O", 0.8658, 0.7667, 0.8387], ["N", 0.7445, 0.732, 0.7641], ["N", 0.8653, 0.1663, 0.9218], ["O", 0.469, 0.1487, 0.5822], ["Si", 0.0575, 0.0936, 0.5708], ["N", 0.8814, 0.6029, 0.5542], ["Si", 0.503, 0.0297, 0.6107], ["Si", 0.1101, 0.5782, 0.4853], ["O", 0.0559, 0.2085, 0.6781], ["Si", 0.8033, 0.4763, 0.5492], ["Si", 0.7437, 0.4591, 0.9049], ["O", 0.4088, 0.5067, 0.8245], ["N", 0.6773, 0.1125, 0.9766], ["N", 0.1669, 0.4912, 0.6615], ["Si", 0.2848, 0.698, 0.9353], ["Si", 0.2739, 0.9483, 0.4756], ["Si", 0.2405, 0.9863, 0.6323], ["Si", 0.2539, 0.8249, 0.6992], ["N", 0.1291, 0.0122, 0.6048], ["N", 0.1329, 0.1526, 0.985], ["N", 0.6051, 0.5157, 0.7758], ["Si", 0.6778, 0.1927, 0.6681], ["N", 0.6254, 0.6709, 0.8278], ["Si", 0.1656, 0.2056, 0.4983], ["Si", 0.2668, 0.3811, 0.6549], ["O", 0.8581, 0.763, 0.6899], ["N", 0.4291, 0.6718, 0.9582], ["N", 0.3783, 0.9376, 0.6182], ["Si", 0.8132, 0.0926, 0.7197], ["Si", 0.5379, 0.0668, 0.9675], ["O", 0.7476, 0.4302, 0.5927], ["Si", 0.683, 0.9522, 0.5426], ["Si", 0.9548, 0.8805, 0.8489], ["Si", 0.1731, 0.917, 0.8924], ["O", 0.6141, 0.2542, 0.5136], ["O", 0.3429, 0.4032, 0.9781], ["N", 0.1305, 0.0987, 0.7519], ["N", 0.2516, 0.543, 0.5089], ["Si", 0.9371, 0.2246, 0.6468], ["O", 0.3152, 0.8293, 0.5107], ["O", 0.4697, 0.7168, 0.7625], ["N", 0.6901, 0.5704, 0.938], ["N", 0.86, 0.335, 0.9715], ["O", 0.4993, 0.6949, 0.4943], ["O", 0.6367, 0.1313, 0.4441], ["O", 0.0622, 0.5741, 0.846], ["Si", 0.4083, 0.1941, 0.7827], ["O", 0.876, 0.9407, 0.8853], ["O", 0.2364, 0.0747, 0.4967], ["N", 0.0809, 0.0208, 0.9168], ["O", 0.2937, 0.3211, 0.6983], ["N", 0.4298, 0.8427, 0.827], ["O", 0.2444, 0.9721, 0.8538], ["N", 0.8135, 0.8664, 0.5416], ["N", 0.9167, 0.1711, 0.75], ["N", 0.3087, 0.6994, 0.5777], ["Si", 0.5615, 0.3902, 0.5107], ["N", 0.669, 0.4954, 0.5197], ["Si", 0.6057, 0.6726, 0.7745], ["N", 0.8441, 0.5342, 0.8165], ["Si", 0.4054, 0.1614, 0.9039], ["N", 0.2157, 0.7145, 0.8002], ["Si", 0.4625, 0.8361, 0.4944], ["N", 0.1, 0.3511, 0.7482], ["O", 0.0338, 0.2192, 0.476], ["Si", 0.7085, 0.1781, 0.4862], ["N", 0.3962, 0.1172, 0.7341], ["Si", 0.2629, 0.0305, 0.7313], ["Si", 0.9363, 0.3339, 0.4842], ["N", 0.0791, 0.2927, 0.9217], ["N", 0.6481, 0.7107, 0.557], ["O", 0.0682, 0.4261, 0.5917], ["N", 0.9649, 0.1945, 0.5983], ["N", 0.2551, 0.1865, 0.8992], ["N", 0.0026, 0.6298, 0.6452], ["N", 0.1793, 0.643, 0.969], ["Si", 0.7486, 0.2249, 0.9504], ["Si", 0.113, 0.7183, 0.762], ["N", 0.1281, 0.2214, 0.5482], ["N", 0.535, 0.7718, 0.9007], ["O", 0.3528, 0.4806, 0.7503], ["N", 0.3009, 0.8824, 0.7471], ["Si", 0.9239, 0.0186, 0.9226], ["Si", 0.4071, 0.2798, 0.5798], ["Si", 0.3876, 0.988, 0.8444], ["Si", 0.8071, 0.7266, 0.5633], ["Si", 0.9607, 0.4673, 0.8462], ["Si", 0.5417, 0.6227, 0.9265], ["N", 0.2594, 0.3082, 0.4771], ["O", 0.8858, 0.9508, 0.9643], ["N", 0.8937, 0.431, 0.8927], ["N", 0.0657, 0.3307, 0.8377], ["Si", 0.8556, 0.8032, 0.7351], ["N", 0.8928, 0.9089, 0.4607], ["Si", 0.0464, 0.2156, 0.7263], ["N", 0.2307, 0.9726, 0.6841], ["Si", 0.6345, 0.6481, 0.5102], ["Si", 0.8823, 0.9631, 0.5091], ["O", 0.4728, 0.263, 0.8762]]}, "structure_after_r2scan": {"lattice_angstrom": [[11.115, 0.0, 0.0], [0.0, 11.115, 0.0], [0.0, 0.0, 33.27]], "sites_fractional": [["Ga", 0.0121, 0.9454, 0.4232], ["Ga", 0.2487, 0.2757, 0.4185], ["Ga", 0.0147, 0.511, 0.4128], ["Ga", 0.1941, 0.7569, 0.4144], ["Ga", 0.5152, 0.0108, 0.4206], ["Ga", 0.7481, 0.2356, 0.4091], ["Ga", 0.4931, 0.4864, 0.4173], ["Ga", 0.7796, 0.7872, 0.434], ["P", 0.1257, 0.3767, 0.3726], ["As", 0.3717, 0.13, 0.38], ["P", 0.1069, 0.868, 0.3637], ["As", 0.3743, 0.6377, 0.3819], ["P", 0.6244, 0.3749, 0.375], ["As", 0.8946, 0.1121, 0.3775], ["P", 0.6365, 0.8785, 0.3815], ["As", 0.8631, 0.6323, 0.3806], ["Ga", 0.0038, 0.2452, 0.3337], ["Ga", 0.2437, 0.0015, 0.3344], ["Ga", 0.988, 0.7342, 0.3311], ["Ga", 0.254, 0.508, 0.3355], ["Ga", 0.5004, 0.2487, 0.3343], ["Ga", 0.751, 0.0006, 0.3364], ["Ga", 0.5115, 0.7522, 0.3381], ["Ga", 0.7459, 0.5056, 0.3352], ["P", 0.125, 0.125, 0.2923], ["As", 0.375, 0.375, 0.2923], ["P", 0.125, 0.625, 0.2923], ["As", 0.375, 0.875, 0.2923], ["P", 0.625, 0.125, 0.2923], ["As", 0.875, 0.375, 0.2923], ["P", 0.625, 0.625, 0.2923], ["As", 0.875, 0.875, 0.2923], ["Ga", 0.0044, 0.0, 0.2506], ["Ga", 0.2456, 0.25, 0.2506], ["Ga", 0.0044, 0.5, 0.2506], ["Ga", 0.2456, 0.75, 0.2506], ["Ga", 0.5044, 0.0, 0.2506], ["Ga", 0.7456, 0.25, 0.2506], ["Ga", 0.5044, 0.5, 0.2506], ["Ga", 0.7456, 0.75, 0.2506], ["P", 0.125, 0.375, 0.2088], ["As", 0.375, 0.125, 0.2088], ["P", 0.125, 0.875, 0.2088], ["As", 0.375, 0.625, 0.2088], ["P", 0.625, 0.375, 0.2088], ["As", 0.875, 0.125, 0.2088], ["P", 0.625, 0.875, 0.2088], ["As", 0.875, 0.625, 0.2088], ["Ga", 0.0044, 0.25, 0.167], ["Ga", 0.2456, 0.0, 0.167], ["Ga", 0.0044, 0.75, 0.167], ["Ga", 0.2456, 0.5, 0.167], ["Ga", 0.5044, 0.25, 0.167], ["Ga", 0.7456, 0.0, 0.167], ["Ga", 0.5044, 0.75, 0.167], ["Ga", 0.7456, 0.5, 0.167], ["P", 0.125, 0.125, 0.1253], ["As", 0.375, 0.375, 0.1253], ["P", 0.125, 0.625, 0.1253], ["As", 0.375, 0.875, 0.1253], ["P", 0.625, 0.125, 0.1253], ["As", 0.875, 0.375, 0.1253], ["P", 0.625, 0.625, 0.1253], ["As", 0.875, 0.875, 0.1253], ["Ga", 0.0021, 0.9998, 0.0853], ["Ga", 0.242, 0.2567, 0.084], ["Ga", 0.0004, 0.503, 0.0832], ["Ga", 0.242, 0.7529, 0.0864], ["Ga", 0.5156, 0.9905, 0.0842], ["Ga", 0.7362, 0.2549, 0.0816], ["Ga", 0.5052, 0.5036, 0.0826], ["Ga", 0.7534, 0.7416, 0.0821], ["P", 0.1226, 0.3846, 0.0419], ["As", 0.391, 0.1237, 0.0414], ["P", 0.1199, 0.8703, 0.0419], ["As", 0.369, 0.6334, 0.0461], ["P", 0.6081, 0.3781, 0.0344], ["As", 0.8722, 0.1221, 0.0452], ["P", 0.6341, 0.8603, 0.0402], ["As", 0.8768, 0.6164, 0.0322], ["Ga", 0.0048, 0.2454, 0.0067], ["Ga", 0.2154, 0.0329, 0.0129], ["Ga", 0.0497, 0.7137, 0.9988], ["Ga", 0.2463, 0.5144, 0.0005], ["Ga", 0.4376, 0.298, 0.9916], ["Ga", 0.7622, 0.9869, 0.0016], ["Ga", 0.4698, 0.7725, 0.0008], ["Ga", 0.7468, 0.4777, 0.9888], ["N", 0.7517, 0.052, 0.5131], ["N", 0.2588, 0.2607, 0.7839], ["N", 0.5317, 0.0764, 0.6542], ["Si", 0.36, 0.7561, 0.612], ["N", 0.4116, 0.921, 0.4539], ["Si", 0.8349, 0.661, 0.6473], ["O", 0.7524, 0.5423, 0.6558], ["Si", 0.7499, 0.4061, 0.6365], ["N", 0.4662, 0.919, 0.9692], ["Si", 0.6683, 0.5065, 0.8204], ["Si", 0.6199, 0.771, 0.5971], ["N", 0.645, 0.3108, 0.6523], ["N", 0.4592, 0.4916, 0.9], ["Si", 0.1327, 0.6294, 0.6635], ["O", 0.994, 0.0074, 0.5292], ["Si", 0.8381, 0.669, 0.7979], ["N", 0.4142, 0.0713, 0.8119], ["N", 0.4226, 0.3572, 0.5374], ["N", 0.1581, 0.8959, 0.4462], ["O", 0.7141, 0.683, 0.4698], ["N", 0.0018, 0.4564, 0.4675], ["Si", 0.5071, 0.0818, 0.7042], ["N", 0.8997, 0.3614, 0.6483], ["N", 0.6473, 0.418, 0.8595], ["N", 0.9816, 0.9562, 0.8098], ["N", 0.9472, 0.7064, 0.7634], ["N", 0.2669, 0.8421, 0.9228], ["N", 0.4317, 0.0025, 0.8905], ["N", 0.6056, 0.9306, 0.587], ["Si", 0.1519, 0.2945, 0.88], ["Si", 0.3382, 0.7744, 0.7832], ["N", 0.2623, 0.7227, 0.6534], ["Si", 0.011, 0.4597, 0.6334], ["O", 0.4809, 0.2923, 0.7783], ["N", 0.8964, 0.3438, 0.5312], ["Si", 0.1127, 0.2838, 0.7934], ["Si", 0.1278, 0.14, 0.9327], ["N", 0.4644, 0.4215, 0.4668], ["O", 0.2399, 0.4037, 0.8753], ["O", 0.5035, 0.7304, 0.6239], ["Si", 0.5374, 0.3582, 0.8899], ["N", 0.6471, 0.1109, 0.7187], ["N", 0.8128, 0.1198, 0.6667], ["Si", 0.3337, 0.4099, 0.4961], ["N", 0.1354, 0.6999, 0.7117], ["N", 0.6454, 0.3184, 0.925], ["Si", 0.0013, 0.2975, 0.5648], ["N", 0.7689, 0.7445, 0.6115], ["N", 0.0656, 0.7959, 0.8701], ["Si", 0.2436, 0.6724, 0.5303], ["N", 0.4314, 0.1716, 0.951], ["N", 0.2597, 0.6344, 0.8817], ["N", 0.1233, 0.6226, 0.4342], ["Si", 0.4216, 0.8793, 0.9216], ["Si", 0.1409, 0.6754, 0.8502], ["N", 0.8038, 0.2676, 0.4611], ["Si", 0.9121, 0.2968, 0.9232], ["Si", 0.4465, 0.4346, 0.7812], ["O", 0.1034, 0.6862, 0.5145], ["Si", 0.2427, 0.3498, 0.7399], ["Si", 0.5209, 0.7532, 0.8507], ["Si", 0.3381, 0.5065, 0.8693], ["N", 0.8582, 0.9362, 0.7347], ["O", 0.5624, 0.9005, 0.5108], ["N", 0.319, 0.3065, 0.615], ["Si", 0.9673, 0.013, 0.7655], ["O", 0.8501, 0.7541, 0.8363], ["N", 0.7256, 0.7145, 0.7624], ["N", 0.8454, 0.1535, 0.9222], ["O", 0.4566, 0.1339, 0.5789], ["Si", 0.0482, 0.0798, 0.5685], ["N", 0.8723, 0.5916, 0.5477], ["Si", 0.4902, 0.0134, 0.6073], ["Si", 0.1064, 0.5694, 0.4817], ["O", 0.0433, 0.1927, 0.6754], ["Si", 0.7967, 0.464, 0.5449], ["Si", 0.7258, 0.4456, 0.9045], ["O", 0.3863, 0.4881, 0.823], ["N", 0.6549, 0.1039, 0.9774], ["N", 0.154, 0.4748, 0.659], ["Si", 0.2695, 0.689, 0.9339], ["Si", 0.2692, 0.9387, 0.4744], ["Si", 0.2299, 0.9679, 0.6293], ["Si", 0.2413, 0.8062, 0.6967], ["N", 0.1218, 0.9936, 0.6003], ["N", 0.1291, 0.1428, 0.9832], ["N", 0.5855, 0.5003, 0.7752], ["Si", 0.6651, 0.1716, 0.6644], ["N", 0.6067, 0.6575, 0.8267], ["Si", 0.1598, 0.193, 0.4974], ["Si", 0.2561, 0.3659, 0.6524], ["O", 0.8326, 0.7423, 0.6878], ["N", 0.413, 0.6638, 0.9564], ["N", 0.3666, 0.9201, 0.6136], ["Si", 0.7992, 0.0738, 0.7168], ["Si", 0.508, 0.0644, 0.9754], ["O", 0.7412, 0.4154, 0.5878], ["Si", 0.6758, 0.939, 0.5395], ["Si", 0.9388, 0.868, 0.8468], ["Si", 0.1558, 0.9057, 0.891], ["O", 0.6072, 0.2408, 0.5094], ["O", 0.331, 0.4024, 0.9738], ["N", 0.1139, 0.0719, 0.7455], ["N", 0.2493, 0.5344, 0.5038], ["Si", 0.9247, 0.2069, 0.6443], ["O", 0.3112, 0.816, 0.5073], ["O", 0.452, 0.7013, 0.761], ["N", 0.6735, 0.5583, 0.9368], ["N", 0.8399, 0.3277, 0.9698], ["O", 0.4938, 0.6816, 0.4882], ["O", 0.6362, 0.123, 0.4403], ["O", 0.0427, 0.5647, 0.8441], ["Si", 0.3906, 0.1756, 0.7806], ["O", 0.8599, 0.9336, 0.8819], ["O", 0.2366, 0.0661, 0.4957], ["N", 0.0623, 0.0095, 0.9151], ["O", 0.2801, 0.303, 0.6955], ["N", 0.4114, 0.8272, 0.8259], ["O", 0.2259, 0.9605, 0.852], ["N", 0.8064, 0.8528, 0.538], ["N", 0.9032, 0.1505, 0.7466], ["N", 0.3044, 0.683, 0.5742], ["Si", 0.5544, 0.3756, 0.5068], ["N", 0.6614, 0.4819, 0.5143], ["Si", 0.5868, 0.657, 0.7739], ["N", 0.8256, 0.5206, 0.8153], ["Si", 0.3895, 0.1497, 0.9026], ["N", 0.1977, 0.6997, 0.7984], ["Si", 0.4576, 0.8232, 0.4903], ["N", 0.0837, 0.3339, 0.7452], ["O", 0.0329, 0.2085, 0.472], ["Si", 0.7062, 0.1673, 0.4835], ["N", 0.38, 0.101, 0.7313], ["Si", 0.2489, 0.0107, 0.7282], ["Si", 0.9343, 0.3237, 0.4813], ["N", 0.059, 0.277, 0.9198], ["N", 0.6391, 0.6984, 0.5525], ["O", 0.0551, 0.412, 0.5899], ["N", 0.9544, 0.1786, 0.5955], ["N", 0.2381, 0.1744, 0.8968], ["N", 0.9871, 0.6123, 0.643], ["N", 0.1637, 0.6355, 0.9674], ["Si", 0.7279, 0.2135, 0.951], ["Si", 0.0952, 0.7052, 0.7598], ["N", 0.1185, 0.2089, 0.5462], ["N", 0.5206, 0.7633, 0.9], ["O", 0.3358, 0.4611, 0.7483], ["N", 0.287, 0.8632, 0.7444], ["Si", 0.9047, 0.0066, 0.921], ["Si", 0.3994, 0.2675, 0.5768], ["Si", 0.3695, 0.9733, 0.8434], ["Si", 0.7989, 0.7128, 0.5599], ["Si", 0.9417, 0.4577, 0.846], ["Si", 0.5261, 0.6132, 0.9255], ["N", 0.2515, 0.2966, 0.4744], ["O", 0.8643, 0.936, 0.9617], ["N", 0.8751, 0.4175, 0.8916], ["N", 0.0486, 0.3251, 0.8366], ["Si", 0.8362, 0.7839, 0.7328], ["N", 0.8853, 0.9028, 0.4572], ["Si", 0.034, 0.1944, 0.7239], ["N", 0.2232, 0.953, 0.6806], ["Si", 0.6287, 0.6354, 0.506], ["Si", 0.8752, 0.9513, 0.5066], ["O", 0.4537, 0.2522, 0.874]]}, "definitions": "The barrier for holes is the channel's valence edge less the insulator's, and that for electrons is the insulator's conduction edge less the channel's. By our own rule, the glass's valence edge passes over one filled level for every 20 anions, which in oxides usually puts it 0.2 to 0.7 eV under the highest, and with nitrogen can put it further. Its conduction edge passes over up to as many empty levels that are spread over fewer than ten atoms.", "run_times": ["r²SCAN and HSE06 on the channel's crystal in our DFT code (8 atoms): 49 s on 16 vCPUs (AMD EPYC).", "melt, quench and vibrations of the glass with PET-MAD, 6 runs (129 atoms): 2,822 to 3,154 s each on 4 vCPUs (AMD EPYC).", "r²SCAN relaxation of the glass in our DFT code, 5 runs (129 atoms): 83 to 142 s each on 16 vCPUs (AMD EPYC, Intel Xeon).", "levels of the glass in our DFT code, once with HSE06 and twice with dielectric-dependent PBE0, 5 runs (129 atoms): 141 to 441 s each on 16 vCPUs (AMD EPYC, Intel Xeon).", "r²SCAN relaxation of the glass in our DFT code, with no result: 363 s on 16 vCPUs (Intel Xeon).", "melt and quench of the insulator on the channel with PET-MAD, 10 runs (253 atoms): 692 to 1,811 s each on 16 vCPUs (AMD EPYC, Intel Xeon).", "r²SCAN relaxation of the stack in our DFT code, 10 runs (253 atoms): 152 to 381 s each on 16 vCPUs (AMD EPYC, Intel Xeon)."]}